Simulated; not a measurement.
{"formula": "Na5NpS5", "space_group": "C2/m", "property": "electric field gradients and quadrupole couplings", "method": {"name": "r²SCAN", "program": "dft", "known_error": "In our tests on 74 crystals, none a known magnet or with a U, 83 quadrupole couplings lay typically 10% from the measured ones, but small ones can be far off, and in four salts with nearly degenerate d orbitals Fe's Mössbauer splittings were mostly 1.6 to 3 times too large."}, "notes": ["The gradients are for atoms at rest. Vzz is the tensor's principal value of largest size. A coupling is the size of eQVzz/h, for the isotope's tabulated quadrupole moment Q (Stone, IAEA, INDC(NDS)-0833, 2021). A site's number counts its element's sites in the structure's order.", "Spin–orbit coupling is left out, which can move the gradients at and beside Np. In our tests it moved some heavy elements' by next to nothing, and Bi's in Bi₂Se₃ by over half.", "The gradients are those of the magnetic state, whose order, uneven filling of the orbitals or slight distortion can give a site a gradient or an asymmetry that the structure's symmetry forbids. Where it makes a site's atoms differ, the largest is given. An NQR line leaves out the hyperfine field of that order, which would split it.", "The remaining notes are on the crystal's structure and ground state.", "A partly filled 5f shell has several states in r²SCAN, and a calculation can end in one that is up to 0.1 eV per atom above the lowest, with another gap and another ranking of the magnetic orders.", "The ground state's moments on neptunium are the spins alone, without the orbital moments that spin–orbit coupling brings. The real moments on neptunium, and their order, may be quite different, or they may vanish.", "r²SCAN puts the filled 5f levels of neptunium too high and the empty ones too low, so the real gap may be much wider than r²SCAN's.", "With spin–orbit coupling a gap in r²SCAN is usually too narrow, so it needn't be nearer the real one than the gap without.", "r²SCAN can choose the wrong magnetic order, or give one to a crystal that really has none."], "caution": "Some of these results are doubtful; see the notes after them.", "values": {"sites": {"Na1": {"Vzz_1e21_V_per_m2": 2.51, "asymmetry": 0.44, "Vzz_axis": "along b", "isotope": "23Na", "quadrupole_coupling_size_MHz": 6.32, "highest_NQR_line_MHz": 3.26}, "Na2": {"Vzz_1e21_V_per_m2": 0.95, "asymmetry": 0.9, "Vzz_axis": "at 84° to its shortest bond (to S)", "isotope": "23Na", "quadrupole_coupling_size_MHz": 2.4, "highest_NQR_line_MHz": 1.35}, "Na3": {"Vzz_1e21_V_per_m2": 0.92, "asymmetry": 0.24, "Vzz_axis": "at 23° to its shortest bond (to S)", "isotope": "23Na", "quadrupole_coupling_size_MHz": 2.31, "highest_NQR_line_MHz": 1.17}, "Np": {"Vzz_1e21_V_per_m2": null}, "S1": {"Vzz_1e21_V_per_m2": -2.09, "asymmetry": 0.51, "isotope": "33S", "quadrupole_coupling_size_MHz": 3.5, "highest_NQR_line_MHz": 1.82}, "S2": {"Vzz_1e21_V_per_m2": 2.09, "asymmetry": 0.96, "isotope": "33S", "quadrupole_coupling_size_MHz": 3.51, "highest_NQR_line_MHz": 2.01}, "S3": {"Vzz_1e21_V_per_m2": 2.49, "asymmetry": 0.44, "isotope": "33S", "quadrupole_coupling_size_MHz": 4.17, "highest_NQR_line_MHz": 2.15}}}, "structure": {"cell": {"a": 13.022, "b": 5.505, "c": 7.863, "beta": 108.57}, "sites": [["Na", "2a", 0, 0, 0], ["Na", "4i", 0.3091, 0, 0.1786], ["Na", "4i", 0.3202, 0, 0.64], ["Np", "2c", 0, 0, 0.5], ["S", "2d", 0, 0.5, 0.5], ["S", "4i", 0.1418, 0, 0.3329], ["S", "4i", 0.1532, 0, 0.8108]], "relaxed_in": "r²SCAN", "starting_structure": "a calculated one from the Open Quantum Materials Database"}, "ground_state": {"method": "r²SCAN", "program": "dft", "energy_above_hull_meV_per_atom": 46, "magnetic_order": "antiferromagnetic"}, "notes_on_the_results": {"notes": ["In 10²¹ V/m², Vzz comes out as +13.5 (asymmetry 0.56) at Np. That isn't given as a value, since the f shell may be partly filled, and this calculation can't be relied on for which of its orbitals are filled.", "Where the asymmetry is near 1, Vzz's sign and axis say little."]}, "run_times": {"this_property": ["r²SCAN single point with electric field gradients (22 atoms, 90 k-points, spin-polarised): 2.2 min on 16 vCPUs (Intel Xeon)."]}}